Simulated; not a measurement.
{"step": "acac* + HCOOH* → Hacac* + HCOO*", "abbreviations": {"Hacac": "acetylacetone (enol), C5H8O2", "acac": "acetylacetonate, C5H7O2"}, "face": "Rh(211)", "about": "Part of a network of reactions for the thermal atomic layer deposition of Rh on itself. The slab was cut from the crystal at rev-vdW-DF2's lattice (a = 3.811 Å), and is 8.4 Å thick, with its lowest 50% of atoms held. It has (111) terraces three atoms wide, between (100) steps. In rev-vdW-DF2's tests of this slab with Cl, CO and an adatom, a finer k-mesh than the energies' moved an energy of adsorption by up to 0.02 eV (1.3%), a wider cell (where the site was the same) by 0.006 eV (0.4%), and more held layers by 0.03 eV (1.7%), where the percentages are of those energies' mean size. The clean slab has no moment in rev-vdW-DF2, but r²SCAN+rVV10 has a magnetic state that is 2 meV an atom lower, which isn't used.", "method": "Plane-wave PAW DFT in our DFT code. rev-vdW-DF2 made the structures and vibrations, from starts that learned potentials proposed, and r²SCAN+rVV10, optB88-vdW and RPBE are single points on those structures. optB88-vdW is close kin to rev-vdW-DF2, so their agreement shows little, and RPBE has no dispersion, so it binds large fragments too weakly. A star marks what is adsorbed. Each fragment is alone in its cell on a clean face, where a film that grows is crowded and rough. Energies are electronic, with no zero-point energy unless they say so. The slab is Rh120, with its lowest 60 atoms held, in a cell of 1.78 nm² by 25 Å, with a dipole correction. Its k-mesh is 2×2 shifted for structures and 2×2 shifted for energies, which are extrapolated from a Gaussian smearing of 0.2 eV. Each energy had a search for lower electronic states. rev-vdW-DF2's also tested for a magnet, and the other methods have spin only where it found one. Wavenumbers are with the slab held still, so by the reduced mass the stretch of a bond to one of its atoms is too low, by up to about half where that atom is much the lighter. Reactants and products are each at their lowest found, and apart, from runs that aren't among those timed here. Atoms count as bonded within 1.22 times the sum of their covalent radii plus 0.1 Å, and hollows of different stacking aren't told apart.", "search": "The learned potential PET-MAD began 18 scans and 40 guesses with the bonds half made, and refined the lowest, which it also tried at 24 other places. Another learned potential climbed from 32 copies of the lowest tops. DFT tried 3 of the lowest paths, and a lower one may exist. Moves between sites and conformers are taken to be faster than the step. One calculator jumped between all these structures, which is the likely cause of any warning on its trajectory's energy.", "known_errors": ["Against 15 barriers of small molecules on Ru, Rh, Ir and NiAl, derived from measurements (three are those of functionals that match molecular beams, one of them RPBE), the mean absolute error was 0.41 eV (46% of the mean size) in rev-vdW-DF2, 0.50 (55%) in r²SCAN+rVV10, 0.35 (39%) in optB88-vdW and 0.16 (18%) in RPBE. On average rev-vdW-DF2 put the 7 from the gas 0.56 eV (77%) too low, the 5 splittings on the surface 0.29 eV (31%) too low and the 3 recombinations 0.28 eV (22%) too high. In rev-vdW-DF2, 29 differences between them of over 0.2 eV (0.87 on average) were 58% off, and 86% had the right sign. So rev-vdW-DF2 missed our pass mark (0.2 eV and 25%, with differences under 50% off and 85% right in sign). RPBE met it. Trends between faces are barely tested. No measured case had a halogen, a precursor or a large ligand, or was on Mo or a silicide.", "A random 162 steps were searched again on PET-MAD alone, about three times as hard and from another seed. In rev-vdW-DF2 its top was over 0.1 eV lower (about 14% of a typical barrier) in 24, and that much higher in 11. Only 10 of the lower ones were converged saddles that lead to the products, and those were at most 0.5 eV lower.", "As a test of the program alone, VASP made r²SCAN+rVV10 single points on the same structures for 1099 steps of smaller fragments without spin. Its barriers differed from our DFT code's by a mean 0.004 eV (0.6% of their mean size), and by at most 0.03."], "outcome": "The top is a saddle that was converged on DFT's forces, with a negative curvature along its mode. DFT relaxations from its two sides gave the structures before and after it. Those could stop at 0.05 eV/Å, so either may be a shelf and no true minimum. The saddle's mode hardly changes the reacting O–H or O–H distance, so it's mainly another motion, such as a turn, a slide or an approach to the slab.", "top_above_the_reactants_eV": {"rev-vdW-DF2": 0.13, "r²SCAN+rVV10": 0.1, "optB88-vdW": 0.12, "RPBE": 0.31, "range": "0.21 eV, 127% of their mean size (0.03 eV without RPBE)"}, "reaction_energy_eV": {"rev-vdW-DF2": -0.58, "r²SCAN+rVV10": -0.63, "optB88-vdW": -0.56, "RPBE": -0.53, "range": "0.10 eV, 17% of their mean size (0.07 eV without RPBE)", "signs": "agree"}, "rates": {"about": "By transition-state theory, at kT/h over the highest in free energy of the top and the two sides, with no tunnelling, diffusion or count of equivalent paths. Where two fragments meet, a constant is per site, and is to be multiplied by both coverages. The adsorbate's atoms vibrate harmonically on a rigid slab, with imaginary modes and those under 50 cm⁻¹ raised to that, which understates the entropy of what is loosely bound.", "°C": [200, 300, 400], "forward": {"rev-vdW-DF2_zero_point_change_to_the_top_eV": 0.0, "rev-vdW-DF2_prefactor_over_the_top_at_300_°C_per_s": "1.9e+11", "log10_rate_constant_per_s": {"rev-vdW-DF2": [9.9, 10.1, 10.3], "r²SCAN+rVV10": [10.2, 10.4, 10.5], "optB88-vdW": [10.0, 10.2, 10.4], "RPBE": [8.0, 8.5, 8.9], "range": [2.2, 1.9, 1.6], "range_without_RPBE": [0.3, 0.3, 0.2]}}, "backward": {"rev-vdW-DF2_zero_point_change_to_the_top_eV": -0.03, "rev-vdW-DF2_prefactor_over_the_top_at_300_°C_per_s": "1.6e+12", "log10_rate_constant_per_s": {"rev-vdW-DF2": [5.0, 6.2, 7.1], "r²SCAN+rVV10": [4.8, 6.1, 7.0], "optB88-vdW": [5.3, 6.5, 7.4], "RPBE": [3.5, 5.0, 6.1], "range": [1.8, 1.5, 1.3], "range_without_RPBE": [0.5, 0.4, 0.4]}}}, "in_rev-vdW-DF2": {"apart": {"acac*": "O to 1 Rh (×2); C to 1 Rh (×2)", "HCOOH*": "O to 1 Rh", "Hacac*": "C to 1 Rh (×3); O to 1 Rh", "HCOO*": "O to 1 Rh (×2)"}, "along_the_path": {"before": {"eV_against_the_top_on_the_structures_mesh": -0.17, "parting_O18–H19_Å": 1.04, "forming_O14–H19_Å": 1.52, "bonded": "O to 1 Rh (×3); C to 1 Rh (×2)"}, "top": {"eV_against_the_top_on_the_structures_mesh": 0.0, "parting_O18–H19_Å": 1.51, "forming_O14–H19_Å": 1.05, "bonded": "C to 1 Rh (×3); O to 1 Rh (×3)"}, "after": {"eV_against_the_top_on_the_structures_mesh": 0.0, "parting_O18–H19_Å": 1.54, "forming_O14–H19_Å": 1.04, "bonded": "C to 1 Rh (×3); O to 1 Rh; O to 2 Rh"}}, "at_the_top": {"bonds_to_the_slab_Å": {"C5–Rh(s)": [2.3], "O6–Rh(s)": [2.07], "C7–Rh(s)": [2.15], "C9–Rh(s)": [2.15], "O14–Rh(s)": [2.34], "O15–Rh(s)": [2.06]}, "own_bonds_Å": {"C1–C5": 1.51, "C5–O6": 1.3, "C5–C7": 1.47, "C7–C9": 1.44, "C9–C10": 1.5, "C9–O14": 1.38, "O15–C16": 1.3, "C16–O18": 1.24}, "bader_charge_e": -0.75, "bader_charges_e": {"C1": 0.01, "C5": 0.69, "O6": -1.03, "C7": -0.1, "C9": 0.46, "C10": 0.02, "O14": -1.09, "O15": -1.1, "C16": 1.56, "O18": -1.15}, "work_function_eV": {"clean": 5.14, "with_it": 4.92}, "d_band_centre_of_the_bonded_atoms_when_clean_eV": -1.6, "largest_move_of_a_slab_atom_Å": 0.11, "wavenumbers_cm-1": "21 46 57 88 112 133 147 158 175 186 190 202 212 238 291 309 336 371 410 456 503 561 588 745 787 847 892 955 977 979 986 999 1060 1118 1189 1224 1265 1324 1329 1343 1353 1380 1406 1414 1416 1422 1472 1544 2323 2913 2921 2922 2969 2991 3034 3050 3058", "structure_Å": "C1 0.00 0.00 2.73; H2 -0.78 -0.66 2.33; H3 -0.25 1.04 2.50; H4 0.03 -0.12 3.82; C5 1.36 -0.35 2.17; O6 2.26 0.59 2.07; C7 1.69 -1.77 2.08; H8 0.88 -2.46 2.35; C9 3.01 -2.35 2.02; C10 4.30 -1.66 2.33; H11 5.13 -2.14 1.79; H12 4.51 -1.74 3.41; H13 4.25 -0.59 2.07; O14 3.01 -3.72 2.19; O15 3.78 -6.35 1.71; C16 4.94 -6.05 2.23; H17 5.71 -6.84 2.22; O18 5.17 -4.95 2.74; H19 3.94 -4.11 2.47; Rh(s) 1.71 0.53 0.07; Rh(s) 2.24 -2.13 0.03; Rh(s) 2.81 -4.73 0.09; Rh(s) 3.36 -7.48 0.03"}}, "notes": ["Whatever has over nine atoms other than H is in a wider cell than the rest. Each energy is taken against its own cell's clean slab."], "doubts": ["Some of these results are doubtful; see the notes after them."], "notes_on_the_results": {"doubts": ["On a rigid slab the saddle has no imaginary mode, so its lowest one is left out of the rates."]}, "run_times": ["a search for a fragment's poses with the learned potential PET-MAD (134 atoms): 1,240 s on 16 vCPUs (AMD EPYC).", "a search for a step's saddles with the learned potential PET-MAD (139 atoms): 2,506 s on 16 vCPUs (Intel Xeon).", "rev-vdW-DF2 search for a saddle and its ends in our DFT code, with the learned potential PET-MAD choosing the steps, 2 runs (139 atoms): 5,163 to 5,791 s each on 16 vCPUs (Intel Xeon).", "rev-vdW-DF2 relaxation of a slab in our DFT code (120 atoms): 124 s on 16 vCPUs (AMD EPYC).", "rev-vdW-DF2 single point on a slab in our DFT code, with a search for lower electronic states, 3 runs (120 to 139 atoms): 351 to 678 s each on 16 vCPUs (AMD EPYC, Intel Xeon).", "r²SCAN+rVV10 single point on a slab in our DFT code, with a search for lower electronic states, 2 runs (120 to 139 atoms): 295 to 361 s each on 16 vCPUs (AMD EPYC).", "optB88-vdW single point on a slab in our DFT code, with a search for lower electronic states, 2 runs (120 to 139 atoms): 85 to 113 s each on 16 vCPUs (AMD EPYC).", "RPBE single point on a slab in our DFT code, with a search for lower electronic states, 2 runs (120 to 139 atoms): 90 to 174 s each on 16 vCPUs (AMD EPYC, Intel Xeon).", "searches for saddles and their ends with a learned potential, and not DFT (139 atoms): 25 s on one shared H100.", "rev-vdW-DF2 force constants of an adsorbate by finite differences in our DFT code, 4 runs (139 atoms): 1,558 to 2,089 s each on 16 vCPUs (AMD EPYC, Intel Xeon)."]}